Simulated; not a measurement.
{"formula": "AgNiSbS3", "space_group": "P2_12_12_1", "property": "point defect", "of": {"defect": "Sb vacancy"}, "method": {"name": "r²SCAN supercell at one k-point, searched from several starting structures in PBEsol, corrected for its size, and set against HSE06's band edges", "program": "VASP 6.6.1, with our DFT code for the band edges and the permittivity, and pydefect 0.10.1 for the correction"}, "notes": ["Charges from +1 to −3 were calculated, in a supercell of 96 atoms whose images lie 12.8 Å apart. There, at one mean-value k-point, away from Γ, VASP relaxed 31 defect structures with PBEsol, and then, with r²SCAN, the best at each charge that the defect held. A relaxation stops, often at its first step in the second functional, once it is predicted to gain under 4 meV more in the first or 8 meV in the second, and that gain is counted. One that runs out of steps may have up to 50 meV left. The size correction (after Kumagai and Oba) uses a static permittivity of 15 to 21 by axis.", "The remaining notes are on the crystal's structure and ground state.", "r²SCAN puts Cu's and Ag's filled d levels too high, so such a compound's gap is typically 0.6 to 1.1 eV too narrow, and can close."], "caution": "Some of these results are doubtful; see the notes after them.", "structure": {"cell": {"a": 5.075, "b": 7.727, "c": 13.024}, "sites": [["Ag", "4a", 0.0277, 0.1283, 0.4399], ["Ni", "4a", 0.018, 0.6125, 0.7445], ["Sb", "4a", -0.0054, 0.1524, 0.1333], ["S", "4a", 0.1638, 0.1246, 0.911], ["S", "4a", 0.1952, 0.3563, 0.7097], ["S", "4a", 0.2126, 0.6047, 0.8942]], "relaxed_in": "r²SCAN", "starting_structure": "a calculated one from the Open Quantum Materials Database"}, "values": {"host_band_gap_eV": 1.72, "stable_charges": [1, -1, -2, -3], "transition_levels": [{"charges": "+1/-1", "above_valence_band_eV": 0.43, "below_conduction_band_eV": 1.29}, {"charges": "-1/-2", "above_valence_band_eV": 1.47, "below_conduction_band_eV": 0.26}, {"charges": "-2/-3", "above_valence_band_eV": 1.47, "below_conduction_band_eV": 0.25}], "formation_energy_with_fermi_level_at_valence_band_top_eV": {"+1": 1.67, "-1": 2.53, "-2": 3.99, "-3": 5.46}, "formation_energy_with_fermi_level_in_mid_gap_eV": 1.66, "growth_for_these_energies": {"favours_the_defect": "most", "chemical_potentials_from_elements_at_0_K_eV": {"Sb": -0.11}, "in_equilibrium_with": ["the phases into which the crystal would decompose, in its place", "elemental Ag", "solid NiS", "solid AgSbS₂ from the Materials Project", "solid Ni₃S₄ from the Materials Project"]}, "opposite_growth": {"chemical_potentials_from_elements_at_0_K_eV": {"Sb": -0.08}, "in_equilibrium_with": ["the phases into which the crystal would decompose, in its place", "solid NiS", "solid NiSbS from the Materials Project"], "adds_to_formation_energy_eV": 0.03}, "unpaired_electrons": {"+1": 0, "-1": 0, "-2": 1, "-3": 0}, "capture_of_a_carrier": {"charge_before": -2, "captures": "hole", "zero_phonon_line_eV": 1.47, "relaxation_energy_eV": 0.43, "mean_phonon_energy_meV": 18, "huang_rhys_factor": 24.4, "classical_barrier_to_nonradiative_capture_eV": 0.62, "emission_peak_if_radiative_eV": 1.04, "emission_width_at_300_K_eV": 0.36}}, "ground_state": {"method": "r²SCAN", "program": "our DFT code", "energy_above_hull_meV_per_atom": 33, "magnetic_order": "none"}, "notes_on_the_results": {"notes": ["Aligned by the mean electrostatic potential, HSE06's valence-band top lies 0.62 eV below r²SCAN's, and its conduction-band bottom 0.44 eV above r²SCAN's, whose gap is 0.67 eV with the supercell's settings. These values leave out spin–orbit coupling, which narrows the ground state's gap by 0.02 eV. Unless it is said below, a deep level stays put while those edges move, so its depth changes by that edge's shift.", "The level (+1/−1) takes more than one electron at once (negative U), and there the charge 0 lies 0.36 eV higher by a hydrogen-like estimate.", "At a charge of −3, its 3 nearest S (at first 2.47 to 2.55 Å away) move by up to 0.1 Å outwards and 0.3 Å inwards. At a charge of −2, with one unpaired electron and 52% of the atoms' spin on two S, its 3 nearest S (at first 2.47 to 2.55 Å away) move by up to 0.3 Å inwards, and two S have formed a bond of 2.47 Å. At a charge of −1, its 3 nearest S (at first 2.47 to 2.55 Å away) move by up to 0.3 Å inwards, and two S have formed a bond of 2.10 Å. At a charge of +1, one S atom nearby moves 1.8 Å towards the site, and then has 2 S at 2.05 to 2.24 Å and 1 Ni at 2.29 Å.", "These energies put the crystal 33 meV per atom above its competing phases of other formulas, so it is taken as level with them, which narrows the chemical potentials' range or fixes them.", "At a charge of −2 the defect can capture a hole from the valence-band top, which frees 1.47 eV. The atoms then move, by 6.3 amu^½ Å in mass-weighted distance, and give 0.43 eV to phonons, so the emission peaks at 1.04 eV. Of that relaxation, 0.05 eV is the correction for the cell's size, mostly for the ions' polarisation beyond it. The motion and its forces are only those within the cell. By the forces that set off that motion, the phonons' mean energy is 18 meV, and so the Huang–Rhys factor is 24. That makes the band 0.21 eV wide at half its height in the cold, and 0.36 eV at 300 K. The two states' parabolas cross 0.62 eV up, which is the classical barrier to capture without light. Any error in HSE06's gap passes into these energies. Stiff modes rule the phonons' mean energy, so the Huang–Rhys factor is a lower bound. In our tests in GaN, this method's emission peaks were 0.15 to 0.9 eV too low.", "At a charge of −1 or above, the vacancy's holes can bond the anions around it in many ways. So further starting structures brought those anions together, or moved one towards the empty site. The most promising new structures, if any, were also relaxed in r²SCAN, and count where it finds them clearly lower. A still lower one isn't ruled out. That near the conduction-band bottom, and at so high a charge, (−1/−2) and (−2/−3) may not lie in the gap at all, given the error of the correction for the cell's size. Not every starting structure settled in the search for a distortion that traps a hole at a charge of −3, so a lower state at a charge of −2 may have been missed.", "The level (−1/−2) lies inside r²SCAN's own conduction band, and would leave the gap if it moved with that edge to HSE06's. The level (−2/−3) lies inside r²SCAN's own conduction band, and would leave the gap if it moved with that edge to HSE06's. The charge −2 is stable by only 0.01 eV, which is within this method's error, so it may not be stable at all. Only the nearest neighbours are listed, so longer bonds may be left out."], "on_the_method": {"known_error": "This sort of defect wasn't checked systematically, but donors' levels deeper than 0.1 eV were 0.4 eV from measured ones on average, and anion vacancies' 0.6 eV; formation energies were 0.5 eV off for Schottky and Frenkel pairs, nearly all in halides, and a like calculation of neutral oxygen vacancies was 0.8 eV off."}}, "run_times": {"this_property": ["Our DFT code, r²SCAN single point (24 atoms, 24 k-points): 36 s on 4 vCPUs (Intel Xeon).", "Our DFT code, HSE06 single point with band energies (24 atoms, 30 k-points, bands at 7 k-points): 3.8 min on 32 vCPUs (AMD EPYC).", "Our DFT code, r²SCAN single point with band energies (24 atoms, 48 k-points, bands at 4 k-points): 69 s on 4 vCPUs (Intel Xeon).", "Our DFT code, r²SCAN DFPT Γ-point phonons, permittivity and Born charges with their ground state (24 atoms, 80 k-points, further k-points of its own for the field's response): 9.6 min on 16 vCPUs (Intel Xeon).", "pydefect, finite-size charge corrections, 36 runs: 2 to 3 s each on 4 vCPUs, summing to 79 s.", "Its runs, timed or not, include those on the perfect crystal, and any on an element, but not those behind its hull of competing phases."]}}